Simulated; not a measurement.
{"material": "amorphous Hf₃₉La₃₅Zr₂₆ oxynitride with 43% N", "family": "amorphous high-κ oxides", "design": {"base": "La", "second": "Zr", "second_percent": 26, "third": "Hf", "third_percent": 39, "fourth": null, "fourth_percent": 0, "nitrogen": 43}, "nominal_atomic_percent": {"Hf": 15.59, "La": 13.99, "N": 25.81, "O": 34.22, "Zr": 10.39}, "method": "One cell of this glass, which learned potentials quenched from the melt and DFT then relaxed. One cell's values scatter about the glass's. Springs kept the hot anions from pairing. So fast a quench leaves more disorder than a real glass has, and the composition may really crystallise or unmix. VASP then calculated the cells in r²SCAN+rVV10 at one k-point, without spin. A cell counts as relaxed if no force is over 0.15 eV/Å. A learned potential proposes how the ions follow a strain or a field, and directions in which it slides are pinned. That can leave one cell's modulus a fifth too high. The moduli are Voigt's averages, an upper bound. Neighbours are counted within 1.32 times the cation's usual distance to its three nearest anions, and their means are over the cations. The mean bond length averages each kind of bond's median. The formation energy is from the elements' crystals and molecules, whose runs had their own cutoff and k-meshes, with no correction. The electrons' responses are plain r²SCAN's. The spectrum is of independent electrons on a finer mesh, with the empty bands raised by HSE06's shift. Tauc's line is fitted where α is 30,000 to 200,000 per cm, and no gap is given where it ends well below the cells' lowest transitions. The index is at 633 nm, from ε∞ in a finite field, with that spectrum's dispersion.", "check_against_measurements": {"summary": "Against measurements on dense films and bulk glasses of oxides and oxynitrides, this method's mean error, and its root-mean-square error in a change, were: density 1% low and 5% (45 cases); Young's modulus 18% low and 21% (29 cases); index 1% high and 3% (34 cases); dielectric constant κ 3% low and 37% (76 cases); Tauc gap 13% low and 23% (31 cases, and 1 with no value). Over amorphous materials of all sorts, they were 1% high and 2% for 50 bond lengths, and 1% high and 13% for 53 coordination numbers. No formation energy or thermal conductivity was compared.", "properties": {"density": {"bar": "met", "least_change_taken_as_resolved": "12%"}, "Young's modulus": {"bar": "missed, with an error in a change of 21% (23% among films), against a bar of 11% and 64% for predicting no change", "least_change_taken_as_resolved": "26%"}, "refractive index": {"bar": "missed, with an error in a change of 4.1% among films, against a bar of 3.5% and 19% for predicting no change", "least_change_taken_as_resolved": "7%"}, "dielectric constant κ": {"bar": "missed, with an error in a change of 37% (45% among films), against a bar of 15% and 90% for predicting no change", "least_change_taken_as_resolved": "57%"}, "Tauc gap": {"bar": "missed, with an error in a change of 23%, against a bar of 9% and 39% for predicting no change", "least_change_taken_as_resolved": "26%"}, "mean bond length": {"bar": "missed, with an error in a change of 2.7% among films, against a bar of 2% and 22% for predicting no change", "least_change_taken_as_resolved": "4%"}, "mean coordination number": {"bar": "missed, with an error in a change of 13% (15% among films), against a bar of 10% and 69% for predicting no change", "least_change_taken_as_resolved": "17%"}}}, "known_limit": "In the comparison with measurements, five of nine films with much La or Zr had a calculated κ of 1.6 to 1.8 times the measured one, though two of LaLuO₃ had a third too little. So a rise in κ that comes from adding either may not be real.", "atoms_in_the_cell": {"Hf": 16, "La": 14, "N": 26, "O": 34, "Zr": 10}, "density_g_per_cm3": 7.399, "youngs_modulus_gpa": 116.77, "mean_coordination": 6.0, "mean_bond_length_angstrom": 2.277, "formation_energy_ev_per_atom": -2.774, "static_dielectric_constant": 26.061, "refractive_index": 2.429, "tauc_gap_ev": 2.98, "bulk_modulus_gpa": 117.01, "shear_modulus_gpa": 43.777, "electronic_dielectric_constant": 5.517, "hse06_gap_between_levels_at_gamma_ev": 3.268, "failures": [], "structure_from_the_learned_potential": {"cubic_cell_side_angstrom": 11.403, "positions_angstrom": {"Hf": [[3.238, 2.606, 2.231], [7.1, 6.372, 7.568], [0.663, 2.247, 4.243], [3.313, 8.342, 3.053], [4.907, 3.289, 8.264], [8.296, 9.337, 7.516], [1.948, 10.84, 4.606], [7.098, 3.919, 4.803], [3.902, 10.867, 0.344], [3.975, 5.373, 3.435], [4.145, 5.864, 6.378], [5.583, 8.265, 0.943], [5.932, 1.999, 11.048], [9.327, 0.582, 4.095], [7.291, 5.51, 10.949], [6.679, 7.364, 3.965]], "La": [[1.967, 9.122, 9.537], [10.262, 8.868, 4.616], [0.017, 4.352, 11.185], [7.515, 1.156, 6.977], [8.838, 2.462, 1.311], [0.458, 11.387, 1.556], [6.096, 0.134, 3.126], [0.802, 5.516, 3.642], [5.017, 9.303, 6.319], [3.405, 5.469, 0.08], [1.04, 3.455, 7.412], [10.223, 7.065, 9.201], [10.718, 0.87, 9.794], [8.938, 9.536, 0.645]], "N": [[4.528, 9.809, 2.065], [9.616, 3.017, 10.463], [2.368, 6.772, 1.978], [2.052, 0.128, 11.102], [0.811, 9.695, 5.945], [8.071, 5.603, 3.95], [2.382, 3.582, 3.901], [2.007, 3.402, 0.626], [10.524, 4.923, 7.94], [5.03, 7.109, 2.839], [9.168, 10.69, 6.042], [5.151, 4.586, 4.838], [2.804, 6.439, 4.813], [5.297, 0.171, 10.345], [8.826, 7.367, 6.762], [4.721, 1.902, 3.569], [8.025, 5.491, 9.139], [1.49, 1.444, 6.014], [9.898, 1.722, 7.703], [11.296, 0.177, 4.482], [4.106, 8.948, 10.835], [7.807, 1.962, 4.379], [11.34, 6.836, 5.355], [3.281, 1.977, 8.432], [6.656, 10.575, 7.702], [10.597, 7.541, 2.469]], "O": [[0.781, 7.725, 8.138], [6.73, 2.552, 9.049], [0.815, 6.645, 10.939], [11.124, 3.872, 5.162], [6.552, 9.28, 4.507], [10.537, 1.875, 2.84], [3.413, 7.513, 7.295], [8.861, 10.55, 2.872], [6.955, 1.102, 1.137], [9.791, 0.327, 0.434], [7.963, 4.411, 6.554], [6.63, 8.111, 8.386], [3.751, 10.106, 8.252], [4.46, 3.44, 10.329], [9.382, 9.381, 9.151], [5.596, 6.477, 11.332], [8.913, 6.511, 0.141], [7.546, 7.835, 2.099], [5.873, 7.002, 5.897], [2.007, 1.001, 3.039], [10.277, 4.622, 1.862], [3.721, 0.171, 5.657], [6.871, 9.237, 11.151], [4.332, 4.304, 1.779], [3.126, 9.13, 4.878], [0.052, 9.382, 0.074], [5.358, 5.27, 8.016], [3.278, 4.124, 6.924], [0.891, 2.689, 9.631], [7.048, 3.747, 0.352], [4.205, 1.536, 0.774], [5.58, 2.469, 6.508], [0.92, 11.139, 8.319], [1.507, 9.506, 2.748]], "Zr": [[3.909, 2.483, 5.23], [0.743, 7.866, 1.218], [2.747, 0.346, 7.521], [8.982, 3.605, 8.651], [5.635, 9.812, 9.483], [2.666, 2.084, 10.512], [11.073, 0.112, 6.614], [9.862, 5.555, 6.085], [9.115, 6.232, 2.191], [1.614, 7.801, 6.243]]}}, "structure_relaxed_by_dft": {"cubic_cell_side_angstrom": 11.411, "positions_angstrom": {"Hf": [[3.22, 2.619, 2.219], [7.111, 6.373, 7.545], [0.656, 2.266, 4.233], [3.311, 8.316, 3.109], [4.918, 3.306, 8.272], [8.292, 9.351, 7.497], [1.975, 10.879, 4.594], [7.074, 3.898, 4.816], [3.926, 10.874, 0.378], [4.004, 5.382, 3.4], [4.135, 5.871, 6.379], [5.579, 8.26, 0.954], [5.926, 2.012, 11.076], [9.318, 0.551, 4.127], [7.285, 5.508, 10.948], [6.699, 7.376, 3.963]], "La": [[1.962, 9.156, 9.58], [10.23, 8.823, 4.63], [0.02, 4.358, 11.18], [7.506, 1.183, 6.993], [8.845, 2.443, 1.332], [0.448, 11.378, 1.561], [6.073, 0.154, 3.16], [0.809, 5.528, 3.646], [5.033, 9.278, 6.348], [3.395, 5.49, 0.03], [1.014, 3.406, 7.435], [10.246, 7.112, 9.217], [10.699, 0.846, 9.788], [8.923, 9.552, 0.674]], "N": [[4.558, 9.807, 2.09], [9.621, 3.01, 10.475], [2.38, 6.768, 1.967], [2.058, 0.108, 11.11], [0.84, 9.719, 5.95], [8.052, 5.604, 3.941], [2.371, 3.605, 3.887], [1.981, 3.381, 0.612], [10.548, 4.927, 7.976], [5.049, 7.125, 2.833], [9.174, 10.714, 6.047], [5.115, 4.568, 4.846], [2.84, 6.51, 4.767], [5.333, 0.163, 10.39], [8.849, 7.373, 6.765], [4.692, 1.922, 3.568], [8.026, 5.491, 9.133], [1.565, 1.453, 5.957], [9.929, 1.746, 7.697], [11.315, 0.166, 4.498], [4.109, 8.962, 10.874], [7.804, 1.943, 4.392], [11.358, 6.839, 5.37], [3.305, 1.967, 8.432], [6.654, 10.603, 7.712], [10.614, 7.535, 2.478]], "O": [[0.766, 7.793, 8.155], [6.729, 2.562, 9.058], [0.843, 6.676, 10.927], [11.137, 3.874, 5.177], [6.607, 9.279, 4.569], [10.533, 1.858, 2.877], [3.391, 7.487, 7.325], [8.891, 10.531, 2.886], [6.946, 1.106, 1.173], [9.795, 0.352, 0.453], [7.977, 4.414, 6.543], [6.617, 8.122, 8.331], [3.766, 10.116, 8.284], [4.452, 3.452, 10.321], [9.403, 9.427, 9.108], [5.587, 6.464, 11.345], [8.911, 6.516, 0.13], [7.562, 7.858, 2.112], [5.87, 6.981, 5.875], [1.993, 1.007, 3.022], [10.274, 4.611, 1.847], [3.769, 0.158, 5.67], [6.883, 9.206, 11.147], [4.308, 4.308, 1.741], [3.134, 9.172, 4.901], [0.001, 9.38, 0.08], [5.375, 5.27, 7.988], [3.243, 4.15, 6.96], [0.893, 2.666, 9.636], [7.054, 3.748, 0.364], [4.198, 1.547, 0.753], [5.603, 2.522, 6.494], [0.943, 11.19, 8.316], [1.545, 9.502, 2.703]], "Zr": [[3.886, 2.509, 5.245], [0.756, 7.875, 1.226], [2.781, 0.333, 7.515], [8.983, 3.595, 8.674], [5.64, 9.817, 9.497], [2.657, 2.057, 10.508], [11.082, 0.074, 6.611], [9.901, 5.535, 6.117], [9.12, 6.219, 2.178], [1.611, 7.827, 6.255]]}}, "run_times": ["melt and quench on the learned potential PET-MAD-S 1.6 (with VASP's single points, to correct its pressure), 6 runs (100 to 103 atoms): 8,453 to 10,747 s each on 4 vCPUs (AMD EPYC).", "r²SCAN+rVV10 relaxation in VASP, 6 runs (100 to 103 atoms): 526 to 2,606 s each on 16 vCPUs (AMD EPYC, Intel Xeon).", "r²SCAN response to a field in VASP, 4 runs (100 to 103 atoms): 1,921 to 6,575 s each on 16 vCPUs (AMD EPYC, Intel Xeon).", "r²SCAN+rVV10 force constants in VASP, 4 runs (100 to 103 atoms): 1,136 to 1,842 s each on 16 vCPUs (AMD EPYC).", "r²SCAN+rVV10 elastic constants in VASP, 6 runs (100 to 103 atoms): 1,141 to 2,738 s each on 16 vCPUs (AMD EPYC, Intel Xeon).", "HSE06 levels in VASP, 4 runs (100 to 103 atoms): 411 to 868 s each on 16 vCPUs (AMD EPYC, Intel Xeon).", "r²SCAN optical spectrum in VASP, 4 runs (100 to 103 atoms): 975 to 1,408 s each on 16 vCPUs (AMD EPYC, Intel Xeon)."]}